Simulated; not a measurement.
{"formula": "Bi5Sb7", "space_group": "Cm", "property": "Mössbauer parameters", "of": {"nucleus": "121Sb"}, "method": {"name": "r²SCAN+rVV10", "program": "dft", "known_error": "These runs use's own PAW data, which differ from the ground state's."}, "notes": ["The parameters are for atoms at rest. Velocities are for the γ ray of 37.13 keV. The coupling is eQVzz, for the ground level's tabulated quadrupole moment Q of −543 mb (Stone, IAEA, INDC(NDS)-0833, 2021). A site's number counts its element's sites in the structure's order.", "Spin–orbit coupling is left out, which can move the gradients at and beside Bi and Sb. In our tests it moved some heavy elements' by next to nothing, and Bi's in Bi₂Se₃ by over half."], "caution": "The crystal's structure or ground state is in some doubt; see the notes after the results.", "structure": {"cell": {"a": 7.64, "b": 13.244, "c": 8.19, "beta": 108.12}, "sites": [["Bi", "2a", 0, 0, 0], ["Bi", "4b", 0, 0.1666, 0.5037], ["Bi", "4b", 0.4983, 0.1676, 1], ["Sb", "2a", 0.2664, 0, 0.7989], ["Sb", "2a", 0.4994, 0, 0.4988], ["Sb", "2a", 0.7595, 0, 0.3039], ["Sb", "4b", 0.2637, 0.334, 0.7976], ["Sb", "4b", 0.2707, 0.1629, 0.3048]], "relaxed_in": "r²SCAN+rVV10", "starting_structure": "a guess, made by putting other elements into another crystal's structure, and relaxing or resizing it with learned potentials"}, "values": {"sites": {"Sb1": {"isomer_shift_mm_per_s": -2.06, "quadrupole_coupling_mm_per_s": 2.53, "Vzz_1e21_V_per_m2": -5.76, "asymmetry": 0.2, "Vzz_axis": "at 55° to its shortest bond (to Bi)"}, "Sb2": {"isomer_shift_mm_per_s": -3.05, "quadrupole_coupling_mm_per_s": 2.83, "Vzz_1e21_V_per_m2": -6.45, "asymmetry": 0.06, "Vzz_axis": "at 56° to its shortest bond (to Sb)"}, "Sb3": {"isomer_shift_mm_per_s": -2.12, "quadrupole_coupling_mm_per_s": 3.17, "Vzz_1e21_V_per_m2": -7.23, "asymmetry": 0.66, "Vzz_axis": "at 70° to its shortest bond (to Sb)"}, "Sb4": {"isomer_shift_mm_per_s": -2.05, "quadrupole_coupling_mm_per_s": 2.28, "Vzz_1e21_V_per_m2": -5.19, "asymmetry": 0.26, "Vzz_axis": "at 54° to its shortest bond (to Bi)"}, "Sb5": {"isomer_shift_mm_per_s": -2.06, "quadrupole_coupling_mm_per_s": 3.13, "Vzz_1e21_V_per_m2": -7.14, "asymmetry": 0.69, "Vzz_axis": "at 70° to its shortest bond (to Sb)"}}, "mean_isomer_shift_mm_per_s": -2.21}, "ground_state": {"method": "r²SCAN+rVV10", "program": "dft", "energy_above_hull_meV_per_atom": null, "magnetic_order": "none"}, "notes_on_the_results": {"notes": ["By Löwdin's projections in the DFT code, Sb2's valence shell holds 1.80 s and 3.10 p electrons, of which the p orbital along the axis of Vzz holds 1.10 electrons, and the two across it 1.00 each on average; Sb3's valence shell holds 1.78 s and 3.31 p electrons, of which the p orbital along the axis of Vzz holds 1.17 electrons, and the two across it 1.07 each on average; Sb5's valence shell holds 1.78 s and 3.31 p electrons, of which the p orbital along the axis of Vzz holds 1.17 electrons, and the two across it 1.07 each on average. These counts move charge from anions to cations, so they compare only between sites with like neighbours, and to about 0.03 electron. In our tests an imbalance of under 0.2 electron followed the gradient poorly. In a few test crystals an s electron was worth about −19 mm/s of shift, and a p electron +1.", "The isomer shift is against InSb, from the density at the nucleus by a straight line that is fitted to the measured shifts of 16 sites. How well it ranks similar crystals hasn't been tested.", "The remaining notes are on the crystal's structure and ground state.", "The ground state's bands, in r²SCAN+rVV10, touch or overlap only slightly, and that functional can close a real gap.", "We don't give the energy above the hull, which is in doubt."]}, "run_times": {"this_property": ["r²SCAN+rVV10 single point with electric field gradients (12 atoms, 567 k-points): 64 s on 16 vCPUs (Intel Xeon).", "r²SCAN+rVV10 single point with electric field gradients on a coarser k-mesh as a check (12 atoms, 240 k-points): 2.4 min on 4 vCPUs (Intel Xeon).", "r²SCAN+rVV10 single point (12 atoms, 100 k-points): 22 s on 16 vCPUs (AMD EPYC).", "Together these used 33 vCPU-minutes."]}}